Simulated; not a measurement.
{"formula": "PrAs2", "space_group": "P2_1/c", "property": "electric field gradients and quadrupole couplings", "method": {"name": "r²SCAN", "program": "our DFT code", "known_error": "In our tests on 74 crystals, 83 quadrupole couplings of various elements lay typically 10% from the measured ones, and within 25% four times in five, though small ones can be far off."}, "notes": ["The gradients are for atoms at rest. Vzz is the tensor's principal value of largest size. A coupling is the size of eQVzz/h, for the isotope's tabulated quadrupole moment Q (Stone, IAEA, INDC(NDS)-0833, 2021). A site's number counts its element's sites in the structure's order.", "Any hyperfine field from the 4f moments of Pr is left out.", "The remaining notes are on the crystal's structure and ground state.", "Pr is calculated as trivalent, with its 4f electrons held in the core, so their moment and levels are left out. Its PAW file is pslibrary's, regenerated with an added f projector that was set by agreement with VASP."], "caution": "Some of these results are doubtful; see the notes after them.", "structure": {"cell": {"a": 4.181, "b": 6.936, "c": 10.625, "beta": 106.41}, "sites": [["Pr", "4e", 0.0872, 0.1889, 0.3584], ["As", "4e", 0.2808, 0.6229, 0.4516], ["As", "4e", 0.4638, 0.146, 0.6682]], "relaxed_in": "r²SCAN", "starting_structure": "a calculated one from the Materials Project"}, "values": {"sites": {"Pr": {"Vzz_1e21_V_per_m2": null}, "As1": {"Vzz_1e21_V_per_m2": -25.7, "asymmetry": 0.54, "Vzz_axis": "at 89° to its shortest bond (to As)", "isotope": "75As", "quadrupole_coupling_size_MHz": 193, "highest_NQR_line_MHz": 101}, "As2": {"Vzz_1e21_V_per_m2": 26.5, "asymmetry": 0.12, "Vzz_axis": "towards a neighbouring As", "isotope": "75As", "quadrupole_coupling_size_MHz": 199, "highest_NQR_line_MHz": 99.8}}}, "ground_state": {"method": "r²SCAN", "program": "our DFT code", "energy_above_hull_meV_per_atom": 15, "magnetic_order_without_4f_moments": "none"}, "notes_on_the_results": {"notes": ["In 10²¹ V/m², Vzz comes out as −6.31 (asymmetry 0.88) at Pr. That isn't given as a value, since the 4f electrons are frozen as a round shell, which leaves out their own gradient.", "By Löwdin's projections, As1's p orbital along the axis of Vzz holds 1.43 electrons, and the two across it 1.02 each on average; As2's p orbital along the axis of Vzz holds 0.97 electrons, and the two across it 1.39 each on average. These counts move charge from anions to cations, so they compare only between sites with like neighbours, and to about 0.03 electron. In our tests such counts followed large changes of a gradient, but not always those of about 10%.", "Where the asymmetry is near 1, Vzz's sign and axis say little.", "The remaining notes are on the crystal's structure and ground state.", "Learned potentials relaxed some other structures of this formula and put them higher, and DFT didn't calculate them, so one may still be lower.", "In r²SCAN, a gap as narrow as this crystal's is often half the real one, or less."]}, "run_times": {"this_property": ["Our DFT code, r²SCAN single point with electric field gradients (12 atoms, 144 k-points): 23 s on 4 vCPUs (AMD EPYC).", "Our DFT code, r²SCAN single point (12 atoms, 144 k-points): 36 s on 4 vCPUs (AMD EPYC).", "Together these used 3.9 vCPU-minutes."]}}